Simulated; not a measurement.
{"material": "amorphous Tb₂O₃ on Si", "family": "amorphous insulators on silicon, germanium and other cubic channels", "design": {"channel": "Si", "host": "Tb", "guest": null, "share": 0.2, "nitrogen": 0}, "what": "one periodic stack of amorphous Tb₂O₃ and Si(001), with two interfaces", "formula": "Tb42O79Si88", "method": "A stack is periodic, with two abrupt interfaces on Si(001), and has no native oxide, interlayer, hydrogen or fixed charge. The insulator has just enough extra anions to take the electrons of the faces' cut bonds. The insulator was melted and quenched between the faces by the learned potential PET-MAD, with every mass set to 25 u, under restraints that keep the channel whole, its back bonds free of anions, the anions apart and the film unpolarised. Then r²SCAN relaxed it for up to about eight steps at one k-point, with the channel's inner planes held, and lined up the two sides by the potentials at their atoms. The insulator's edges are medians over 6 cells of the glass alone, which PET-MAD quenched and r²SCAN relaxed. They are from PBE0 with 1/ε∞ of exact exchange, in one snapshot of PET-MAD's zero-point and 300 K vibrations. The channel's edges are HSE06's at r²SCAN's lattice, with the valence edge raised as spin–orbit coupling raises r²SCAN's. The code is our DFT code, but for the channel's lattice and spin–orbit shift and the glass's ε∞, which are VASP's.", "check_against_measurements": {"summary": "This method failed its check, against internal photoemission from one group on 12 channels and photoemission from seven groups on silicon. Between channels, a change in the insulator's conduction edge over the channel's valence edge was 0.68 eV off (root mean square), where 0.5 was allowed and predicting no change gives 0.70. A change of insulator was 0.69 eV off for electrons, against 0.64, and 0.87 for holes, against 0.92. Without silica, both were about twice as far off as predicting no change. Against internal photoemission, the conduction edges of insulators other than silica lay 0.5 eV too low on silicon, on average, and 0.5 eV too high on germanium. Barriers for holes were 0.7 eV too high on average, and Al₂O₃'s and HfO₂'s on silicon 0.9 to 2.3 eV too high. Nine of the alloy channels weren't compared, SiGe among them. The channel's gap, which the barrier for electrons subtracts, is unchecked, as are the density, the permittivity and the bonds.", "properties": {}}, "known_limit": "Where our DFT code holds a lanthanide's 4f shell in the core, it uses pslibrary's PAW files with an added f projector. That projector was set by agreement with VASP, so a repeat in VASP isn't wholly independent.", "caveats": ["The potential feels no long-range field, and it sets where the ions near the interface end up, and so the interface's dipole. Melting eight pairs again in r²SCAN moved their mean barriers by up to 0.7 eV, and the standard errors leave that out.", "A stack has a gap if r²SCAN gives it over 0.3 eV at its one k-point. The others are averaged in, and the mean is unsound if they are the majority.", "The learned potential treated Tb as Y. DFT has Tb with its 4f shell in the core, so the edges leave out any 4f levels.", "By our own rule, a cell is partly crystallised if its cations' strongest Bragg peak is over half a perfect crystal's. Glassy ones have 0.15 to 0.4 of it, and some lie between.", "The hybrid's gaps of these glasses can miss those of real films by about 2 eV either way. Silica's is 9.9 eV against a measured 8.9 (Afanas'ev and Stesmans, 2000)."], "this_stack": {"electron_barrier_ev": 0.978, "hole_barrier_ev": 3.063, "r2scan_gap_at_one_k_point_ev": 0.844}, "mean_of_all_stacks": {"electron_barrier_ev": 1.455, "hole_barrier_ev": 2.587, "percent_with_a_gap": 100.0}, "partly_crystallised": false, "strongest_bragg_peak_of_the_cations": 0.449, "mean_atom_of_the_channel_faces": {"bonds_to_insulator_anions": 2.125, "bonds_to_insulator_cations": 0.0, "bonds_along_the_face": 0.0, "share_with_under_four_bonds": 0.0}, "largest_force_left_ev_angstrom": 0.152, "quench_ps": 13.8, "structure_from_learned_potential": {"lattice_angstrom": [[10.88, 0.0, 0.0], [0.0, 10.88, 0.0], [0.0, 0.0, 30.579]], "sites_fractional": [["Si", 0.0184, 0.0141, 0.443], ["Si", 0.2239, 0.2198, 0.449], ["Si", 0.9776, 0.4865, 0.448], ["Si", 0.3244, 0.7595, 0.4657], ["Si", 0.4838, 0.9913, 0.4433], ["Si", 0.7853, 0.2676, 0.44], ["Si", 0.5311, 0.5099, 0.4473], ["Si", 0.728, 0.7292, 0.4462], ["Si", 0.1249, 0.375, 0.4057], ["Si", 0.3703, 0.128, 0.4006], ["Si", 0.1312, 0.8705, 0.4013], ["Si", 0.3787, 0.6252, 0.4069], ["Si", 0.632, 0.3732, 0.3999], ["Si", 0.8858, 0.1245, 0.397], ["Si", 0.6235, 0.8738, 0.4015], ["Si", 0.8771, 0.6294, 0.4013], ["Si", 0.0065, 0.2555, 0.3553], ["Si", 0.248, 0.9987, 0.3561], ["Si", 0.002, 0.7549, 0.3564], ["Si", 0.2508, 0.5014, 0.3601], ["Si", 0.499, 0.2517, 0.3567], ["Si", 0.7505, 0.9991, 0.3566], ["Si", 0.4986, 0.7477, 0.3571], ["Si", 0.7524, 0.5027, 0.3557], ["Si", 0.125, 0.125, 0.3113], ["Si", 0.375, 0.375, 0.3113], ["Si", 0.125, 0.625, 0.3113], ["Si", 0.375, 0.875, 0.3113], ["Si", 0.625, 0.125, 0.3113], ["Si", 0.875, 0.375, 0.3113], ["Si", 0.625, 0.625, 0.3113], ["Si", 0.875, 0.875, 0.3113], ["Si", 0.0, 0.0, 0.2668], ["Si", 0.25, 0.25, 0.2668], ["Si", 0.0, 0.5, 0.2668], ["Si", 0.25, 0.75, 0.2668], ["Si", 0.5, 0.0, 0.2668], ["Si", 0.75, 0.25, 0.2668], ["Si", 0.5, 0.5, 0.2668], ["Si", 0.75, 0.75, 0.2668], ["Si", 0.125, 0.375, 0.2224], ["Si", 0.375, 0.125, 0.2224], ["Si", 0.125, 0.875, 0.2224], ["Si", 0.375, 0.625, 0.2224], ["Si", 0.625, 0.375, 0.2224], ["Si", 0.875, 0.125, 0.2224], ["Si", 0.625, 0.875, 0.2224], ["Si", 0.875, 0.625, 0.2224], ["Si", 0.0, 0.25, 0.1779], ["Si", 0.25, 0.0, 0.1779], ["Si", 0.0, 0.75, 0.1779], ["Si", 0.25, 0.5, 0.1779], ["Si", 0.5, 0.25, 0.1779], ["Si", 0.75, 0.0, 0.1779], ["Si", 0.5, 0.75, 0.1779], ["Si", 0.75, 0.5, 0.1779], ["Si", 0.125, 0.125, 0.1334], ["Si", 0.375, 0.375, 0.1334], ["Si", 0.125, 0.625, 0.1334], ["Si", 0.375, 0.875, 0.1334], ["Si", 0.625, 0.125, 0.1334], ["Si", 0.875, 0.375, 0.1334], ["Si", 0.625, 0.625, 0.1334], ["Si", 0.875, 0.875, 0.1334], ["Si", 0.9935, 0.0084, 0.0884], ["Si", 0.2406, 0.2572, 0.0888], ["Si", 0.9928, 0.5102, 0.088], ["Si", 0.2428, 0.7524, 0.0899], ["Si", 0.5036, 0.0007, 0.0893], ["Si", 0.744, 0.2553, 0.0865], ["Si", 0.5011, 0.4999, 0.0883], ["Si", 0.7536, 0.7447, 0.0877], ["Si", 0.1115, 0.3855, 0.0426], ["Si", 0.3771, 0.1341, 0.0492], ["Si", 0.1154, 0.878, 0.046], ["Si", 0.3637, 0.6203, 0.0472], ["Si", 0.6265, 0.3861, 0.0393], ["Si", 0.8712, 0.1348, 0.0404], ["Si", 0.6284, 0.8713, 0.0442], ["Si", 0.8642, 0.6177, 0.0384], ["Si", 0.962, 0.2941, 0.9958], ["Si", 0.2642, 0.9945, 0.0097], ["Si", 0.9847, 0.7629, 0.9984], ["Si", 0.2623, 0.4815, 0.9988], ["Si", 0.4767, 0.269, 0.0009], ["Si", 0.7746, 0.9771, 0.9995], ["Si", 0.4651, 0.7673, 0.007], ["Si", 0.7266, 0.4881, 0.9748], ["O", 0.8685, 0.3851, 0.4585], ["O", 0.7875, 0.5734, 0.809], ["O", 0.5918, 0.087, 0.8338], ["Tb", 0.0688, 0.9518, 0.7306], ["O", 0.2675, 0.4853, 0.8572], ["O", 0.1483, 0.7688, 0.7512], ["Tb", 0.7845, 0.2758, 0.7203], ["Tb", 0.1872, 0.853, 0.8228], ["O", 0.4976, 0.2173, 0.9514], ["Tb", 0.6785, 0.3567, 0.533], ["Tb", 0.7225, 0.5046, 0.629], ["O", 0.7138, 0.0073, 0.9523], ["Tb", 0.9404, 0.4317, 0.8015], ["Tb", 0.2622, 0.7506, 0.5595], ["O", 0.0496, 0.7343, 0.9508], ["O", 0.6292, 0.4014, 0.7498], ["O", 0.5205, 0.4404, 0.8504], ["Tb", 0.3332, 0.8658, 0.9224], ["Tb", 0.7355, 0.9351, 0.7263], ["Tb", 0.359, 0.7882, 0.7307], ["O", 0.719, 0.7033, 0.6044], ["O", 0.0393, 0.9093, 0.657], ["O", 0.5293, 0.8997, 0.7063], ["Tb", 0.6103, 0.1175, 0.905], ["O", 0.1245, 0.0331, 0.794], ["Tb", 0.4393, 0.4271, 0.7264], ["O", 0.5588, 0.555, 0.678], ["O", 0.1222, 0.4476, 0.7698], ["O", 0.6316, 0.6188, 0.4643], ["Tb", 0.9685, 0.8916, 0.906], ["O", 0.5455, 0.0433, 0.4875], ["Tb", 0.8489, 0.7677, 0.8155], ["O", 0.2351, 0.0382, 0.9604], ["Tb", 0.2377, 0.2996, 0.6373], ["O", 0.7281, 0.307, 0.652], ["O", 0.2578, 0.9684, 0.5652], ["O", 0.7144, 0.2868, 0.8773], ["O", 0.0549, 0.2712, 0.8428], ["O", 0.4109, 0.261, 0.6788], ["O", 0.0352, 0.2457, 0.9523], ["O", 0.2724, 0.2552, 0.4977], ["O", 0.5532, 0.4335, 0.5888], ["O", 0.2341, 0.5161, 0.9482], ["O", 0.3675, 0.9016, 0.4573], ["O", 0.2998, 0.7626, 0.6597], ["Tb", 0.4117, 0.6181, 0.8326], ["Tb", 0.5831, 0.8728, 0.6342], ["Tb", 0.9466, 0.1068, 0.8123], ["O", 0.8492, 0.3813, 0.9699], ["O", 0.9392, 0.4833, 0.876], ["O", 0.9476, 0.0856, 0.8849], ["Tb", 0.61, 0.2736, 0.8085], ["O", 0.2506, 0.4751, 0.6776], ["Tb", 0.1173, 0.1427, 0.5523], ["O", 0.369, 0.2443, 0.5843], ["O", 0.1289, 0.3384, 0.574], ["O", 0.4049, 0.2663, 0.7733], ["O", 0.4819, 0.7266, 0.9563], ["O", 0.773, 0.7781, 0.495], ["O", 0.9443, 0.959, 0.4852], ["O", 0.9208, 0.1152, 0.7105], ["Tb", 0.0174, 0.511, 0.5735], ["Tb", 0.0753, 0.554, 0.7109], ["O", 0.0237, 0.7553, 0.854], ["O", 0.5066, 0.4373, 0.494], ["Tb", 0.6557, 0.7918, 0.9264], ["O", 0.7712, 0.9451, 0.6502], ["O", 0.2699, 0.5526, 0.5783], ["O", 0.1327, 0.1323, 0.6281], ["O", 0.1144, 0.1185, 0.4656], ["Tb", 0.1176, 0.5968, 0.8941], ["O", 0.5101, 0.9324, 0.9004], ["Tb", 0.7063, 0.5978, 0.7412], ["O", 0.6421, 0.1278, 0.7357], ["Tb", 0.2479, 0.9582, 0.641], ["O", 0.9688, 0.5678, 0.6422], ["O", 0.6746, 0.7982, 0.7781], ["O", 0.7468, 0.2088, 0.4867], ["Tb", 0.2384, 0.3244, 0.8158], ["O", 0.311, 0.2418, 0.8795], ["O", 0.8173, 0.7329, 0.7031], ["Tb", 0.5515, 0.2404, 0.6258], ["O", 0.4611, 0.0354, 0.6272], ["O", 0.7577, 0.6145, 0.9447], ["O", 0.3678, 0.3732, 0.9887], ["O", 0.0382, 0.7235, 0.5662], ["O", 0.628, 0.1786, 0.5627], ["Tb", 0.6033, 0.7274, 0.5422], ["O", 0.3636, 0.8803, 0.9979], ["Tb", 0.9277, 0.0763, 0.6403], ["Tb", 0.8966, 0.763, 0.6382], ["O", 0.8958, 0.9314, 0.7757], ["O", 0.4587, 0.7429, 0.593], ["O", 0.8819, 0.8741, 0.9805], ["O", 0.6166, 0.9197, 0.5602], ["O", 0.4124, 0.7163, 0.5072], ["O", 0.9248, 0.0931, 0.5667], ["Tb", 0.4434, 0.1039, 0.7241], ["O", 0.7857, 0.8576, 0.8742], ["O", 0.6132, 0.4452, 0.9419], ["O", 0.8276, 0.2646, 0.7932], ["O", 0.819, 0.4572, 0.5667], ["O", 0.0131, 0.5497, 0.4948], ["Tb", 0.7581, 0.0396, 0.5266], ["O", 0.8855, 0.4719, 0.7299], ["O", 0.5835, 0.6942, 0.8665], ["O", 0.2724, 0.9916, 0.7113], ["O", 0.168, 0.9487, 0.8864], ["O", 0.192, 0.7605, 0.4915], ["O", 0.3855, 0.8388, 0.8025], ["Tb", 0.4036, 0.3934, 0.9109], ["Tb", 0.3487, 0.3994, 0.541], ["Tb", 0.5632, 0.8895, 0.8292], ["O", 0.278, 0.7252, 0.8757], ["Tb", 0.3927, 0.5959, 0.6364], ["O", 0.415, 0.6038, 0.7606], ["Tb", 0.4506, 0.0535, 0.5533], ["Tb", 0.9898, 0.7578, 0.4997], ["Tb", 0.6953, 0.5178, 0.8766], ["Tb", 0.1566, 0.1412, 0.9044], ["Tb", 0.9043, 0.2956, 0.8977]]}, "structure_after_r2scan": {"lattice_angstrom": [[10.88, 0.0, 0.0], [0.0, 10.88, 0.0], [0.0, 0.0, 30.579]], "sites_fractional": [["Si", 0.0237, 0.0078, 0.4402], ["Si", 0.2313, 0.2102, 0.4465], ["Si", 0.9822, 0.4816, 0.4462], ["Si", 0.3393, 0.7535, 0.4657], ["Si", 0.4906, 0.9853, 0.4425], ["Si", 0.7913, 0.2635, 0.4386], ["Si", 0.5405, 0.5064, 0.4466], ["Si", 0.7379, 0.7249, 0.4446], ["Si", 0.1305, 0.3704, 0.4054], ["Si", 0.3762, 0.1204, 0.399], ["Si", 0.138, 0.8594, 0.4015], ["Si", 0.3869, 0.6209, 0.4071], ["Si", 0.636, 0.3678, 0.3994], ["Si", 0.8898, 0.1205, 0.3961], ["Si", 0.6291, 0.8687, 0.4009], ["Si", 0.8837, 0.6253, 0.3996], ["Si", 0.0077, 0.2551, 0.3547], ["Si", 0.2462, 0.9955, 0.3557], ["Si", 0.0034, 0.7564, 0.3554], ["Si", 0.253, 0.5018, 0.36], ["Si", 0.4995, 0.2507, 0.356], ["Si", 0.7509, 0.9987, 0.3559], ["Si", 0.5, 0.7467, 0.3568], ["Si", 0.7526, 0.5015, 0.3553], ["Si", 0.125, 0.125, 0.3113], ["Si", 0.375, 0.375, 0.3113], ["Si", 0.125, 0.625, 0.3113], ["Si", 0.375, 0.875, 0.3113], ["Si", 0.625, 0.125, 0.3113], ["Si", 0.875, 0.375, 0.3113], ["Si", 0.625, 0.625, 0.3113], ["Si", 0.875, 0.875, 0.3113], ["Si", 0.0, 0.0, 0.2668], ["Si", 0.25, 0.25, 0.2668], ["Si", 0.0, 0.5, 0.2668], ["Si", 0.25, 0.75, 0.2668], ["Si", 0.5, 0.0, 0.2668], ["Si", 0.75, 0.25, 0.2668], ["Si", 0.5, 0.5, 0.2668], ["Si", 0.75, 0.75, 0.2668], ["Si", 0.125, 0.375, 0.2224], ["Si", 0.375, 0.125, 0.2224], ["Si", 0.125, 0.875, 0.2224], ["Si", 0.375, 0.625, 0.2224], ["Si", 0.625, 0.375, 0.2224], ["Si", 0.875, 0.125, 0.2224], ["Si", 0.625, 0.875, 0.2224], ["Si", 0.875, 0.625, 0.2224], ["Si", 0.0, 0.25, 0.1779], ["Si", 0.25, 0.0, 0.1779], ["Si", 0.0, 0.75, 0.1779], ["Si", 0.25, 0.5, 0.1779], ["Si", 0.5, 0.25, 0.1779], ["Si", 0.75, 0.0, 0.1779], ["Si", 0.5, 0.75, 0.1779], ["Si", 0.75, 0.5, 0.1779], ["Si", 0.125, 0.125, 0.1334], ["Si", 0.375, 0.375, 0.1334], ["Si", 0.125, 0.625, 0.1334], ["Si", 0.375, 0.875, 0.1334], ["Si", 0.625, 0.125, 0.1334], ["Si", 0.875, 0.375, 0.1334], ["Si", 0.625, 0.625, 0.1334], ["Si", 0.875, 0.875, 0.1334], ["Si", 0.9966, 0.0045, 0.0885], ["Si", 0.243, 0.2538, 0.0889], ["Si", 0.9948, 0.507, 0.0878], ["Si", 0.2455, 0.7495, 0.0903], ["Si", 0.5056, 0.9974, 0.0895], ["Si", 0.7476, 0.2516, 0.0865], ["Si", 0.5049, 0.4952, 0.0886], ["Si", 0.7571, 0.7415, 0.0876], ["Si", 0.1134, 0.38, 0.0426], ["Si", 0.3755, 0.1259, 0.0495], ["Si", 0.1166, 0.8719, 0.0463], ["Si", 0.3667, 0.6152, 0.0484], ["Si", 0.6283, 0.3781, 0.0392], ["Si", 0.8738, 0.128, 0.0402], ["Si", 0.6313, 0.8675, 0.0443], ["Si", 0.8656, 0.6115, 0.0375], ["Si", 0.9677, 0.2836, 0.9954], ["Si", 0.2661, 0.9839, 0.01], ["Si", 0.988, 0.7562, 0.9992], ["Si", 0.2676, 0.4754, 0.0003], ["Si", 0.4781, 0.2598, 0.0029], ["Si", 0.7772, 0.9701, 0.9987], ["Si", 0.47, 0.7597, 0.0082], ["Si", 0.7315, 0.4766, 0.9762], ["O", 0.8715, 0.3826, 0.4579], ["O", 0.7988, 0.5573, 0.8084], ["O", 0.5992, 0.0724, 0.8324], ["Tb", 0.0784, 0.9303, 0.7286], ["O", 0.2767, 0.4723, 0.8587], ["O", 0.1562, 0.7423, 0.747], ["Tb", 0.8008, 0.264, 0.7205], ["Tb", 0.1977, 0.8377, 0.8218], ["O", 0.4995, 0.2079, 0.9534], ["Tb", 0.6892, 0.3511, 0.5313], ["Tb", 0.7543, 0.4933, 0.6285], ["O", 0.7181, 0.9997, 0.951], ["Tb", 0.9566, 0.4203, 0.8013], ["Tb", 0.279, 0.7425, 0.5599], ["O", 0.0553, 0.726, 0.9518], ["O", 0.6452, 0.3875, 0.7481], ["O", 0.5282, 0.428, 0.8494], ["Tb", 0.3383, 0.852, 0.9228], ["Tb", 0.7521, 0.9239, 0.7251], ["Tb", 0.3758, 0.7752, 0.7282], ["O", 0.7356, 0.6933, 0.603], ["O", 0.055, 0.9052, 0.6544], ["O", 0.5454, 0.8878, 0.7053], ["Tb", 0.6063, 0.1068, 0.9048], ["O", 0.1401, 0.0167, 0.791], ["Tb", 0.4537, 0.415, 0.7253], ["O", 0.5811, 0.5461, 0.6788], ["O", 0.1402, 0.4369, 0.7695], ["O", 0.6428, 0.6139, 0.4633], ["Tb", 0.9773, 0.8802, 0.9057], ["O", 0.5557, 0.039, 0.4858], ["Tb", 0.858, 0.7521, 0.8158], ["O", 0.2355, 0.0228, 0.96], ["Tb", 0.254, 0.2954, 0.6343], ["O", 0.76, 0.2868, 0.65], ["O", 0.2708, 0.9625, 0.5644], ["O", 0.7172, 0.2731, 0.8773], ["O", 0.0727, 0.2568, 0.8419], ["O", 0.4252, 0.2513, 0.6769], ["O", 0.0416, 0.2344, 0.952], ["O", 0.2834, 0.2385, 0.4956], ["O", 0.5777, 0.4241, 0.591], ["O", 0.2432, 0.5103, 0.9493], ["O", 0.3733, 0.8989, 0.4583], ["O", 0.3171, 0.7522, 0.6565], ["Tb", 0.421, 0.6048, 0.832], ["Tb", 0.598, 0.8628, 0.6324], ["Tb", 0.9629, 0.0926, 0.8099], ["O", 0.8544, 0.3672, 0.9699], ["O", 0.9479, 0.4664, 0.8755], ["O", 0.9592, 0.0734, 0.8828], ["Tb", 0.6215, 0.2606, 0.8077], ["O", 0.2697, 0.4684, 0.6771], ["Tb", 0.1286, 0.1298, 0.5498], ["O", 0.3882, 0.241, 0.5824], ["O", 0.1477, 0.3299, 0.5695], ["O", 0.4209, 0.2532, 0.7718], ["O", 0.4884, 0.7165, 0.9576], ["O", 0.7846, 0.7758, 0.4929], ["O", 0.9544, 0.9556, 0.4842], ["O", 0.9314, 0.0962, 0.7126], ["Tb", 0.033, 0.5043, 0.5702], ["Tb", 0.0988, 0.5505, 0.7122], ["O", 0.0339, 0.7416, 0.8542], ["O", 0.516, 0.4365, 0.4941], ["Tb", 0.6639, 0.7796, 0.9277], ["O", 0.7864, 0.9359, 0.6491], ["O", 0.2837, 0.5419, 0.5782], ["O", 0.1452, 0.1292, 0.6268], ["O", 0.1204, 0.112, 0.4626], ["Tb", 0.1256, 0.5834, 0.8951], ["O", 0.5141, 0.9183, 0.8994], ["Tb", 0.7247, 0.5861, 0.739], ["O", 0.6568, 0.1172, 0.7349], ["Tb", 0.2608, 0.9517, 0.6399], ["O", 0.9736, 0.5557, 0.6386], ["O", 0.6859, 0.7829, 0.7766], ["O", 0.756, 0.2018, 0.4853], ["Tb", 0.2572, 0.3121, 0.8162], ["O", 0.3302, 0.2281, 0.8797], ["O", 0.8415, 0.7273, 0.7025], ["Tb", 0.5734, 0.2335, 0.625], ["O", 0.4755, 0.0282, 0.627], ["O", 0.7644, 0.6005, 0.9439], ["O", 0.3727, 0.3671, 0.9905], ["O", 0.0519, 0.7177, 0.5649], ["O", 0.6425, 0.1703, 0.5614], ["Tb", 0.6201, 0.7168, 0.5405], ["O", 0.3673, 0.8712, 0.9985], ["Tb", 0.9375, 0.0741, 0.6393], ["Tb", 0.9139, 0.7563, 0.6353], ["O", 0.9106, 0.914, 0.7765], ["O", 0.4769, 0.7306, 0.592], ["O", 0.8839, 0.8656, 0.9802], ["O", 0.6283, 0.9115, 0.5587], ["O", 0.4295, 0.7141, 0.5071], ["O", 0.9365, 0.0824, 0.5657], ["Tb", 0.4578, 0.092, 0.7218], ["O", 0.7941, 0.843, 0.8743], ["O", 0.6176, 0.4338, 0.9418], ["O", 0.8428, 0.2543, 0.7943], ["O", 0.8363, 0.4461, 0.5644], ["O", 0.0215, 0.5438, 0.4929], ["Tb", 0.7708, 0.0296, 0.5236], ["O", 0.9011, 0.4618, 0.7292], ["O", 0.5931, 0.6806, 0.8669], ["O", 0.2871, 0.9724, 0.7113], ["O", 0.1788, 0.9382, 0.8841], ["O", 0.2082, 0.746, 0.4919], ["O", 0.3954, 0.8218, 0.8011], ["Tb", 0.4154, 0.3863, 0.9128], ["Tb", 0.3516, 0.3891, 0.5372], ["Tb", 0.5728, 0.8744, 0.8285], ["O", 0.2857, 0.7114, 0.8751], ["Tb", 0.4169, 0.5814, 0.6345], ["O", 0.421, 0.5886, 0.7601], ["Tb", 0.4645, 0.0487, 0.5519], ["Tb", 0.0061, 0.7536, 0.4973], ["Tb", 0.7061, 0.5036, 0.8769], ["Tb", 0.1678, 0.1314, 0.9035], ["Tb", 0.9099, 0.2776, 0.8965]]}, "definitions": "The barrier for holes is the channel's valence edge less the insulator's, and that for electrons is the insulator's conduction edge less the channel's. By our own rule, the glass's valence edge passes over one filled level for every 20 anions, which in oxides usually puts it 0.2 to 0.7 eV under the highest, and with nitrogen can put it further. Its conduction edge passes over up to as many empty levels that are spread over fewer than ten atoms.", "run_times": ["r²SCAN and HSE06 on the channel's crystal in our DFT code (8 atoms): 26 s on 16 vCPUs (Intel Xeon).", "melt, quench and vibrations of the glass with PET-MAD, 6 runs (95 atoms): 2,027 to 2,539 s each on 4 vCPUs (AMD EPYC).", "r²SCAN relaxation of the glass in our DFT code, 6 runs (95 atoms): 109 to 561 s each on 16 vCPUs (AMD EPYC, Intel Xeon).", "levels of the glass in our DFT code, once with HSE06 and twice with dielectric-dependent PBE0, 6 runs (95 atoms): 208 to 405 s each on 16 vCPUs (AMD EPYC).", "melt and quench of the insulator on the channel with PET-MAD, 10 runs (209 atoms): 478 to 1,571 s each on 16 vCPUs (AMD EPYC, Intel Xeon).", "r²SCAN relaxation of the stack in our DFT code, 10 runs (209 atoms): 155 to 253 s each on 16 vCPUs (AMD EPYC, Intel Xeon)."]}